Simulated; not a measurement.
{"material": "amorphous Al₀.₆Be₀.₄O₁.₃ on 4H-SiC", "family": "amorphous insulators on GaN and silicon carbide", "design": {"channel": "4H-SiC", "host": "Al", "guest": "Be", "share": 0.4, "nitrogen": 0}, "what": "one periodic stack of amorphous Al₀.₆Be₀.₄O₁.₃ and 4H-SiC(0001), with two interfaces", "formula": "Al32Be21C120H24O81Si120", "method": "Quenched from the melt with the learned potential PET-MAD, and partly relaxed in r²SCAN with the channel's inner planes held. The barriers use this stack's line-up, HSE06 edges for the channel, and dielectric-dependent PBE0 edges for the vibrating glass. The channel is two mirrored halves, whose backs are capped with hydrogen and face each other across a gap.", "check_against_measurements": {"summary": "Barriers for holes were compared with 18 photoemission values from three groups, mostly of simple oxides on GaN. A change of insulator within one group's values was 0.63 eV off, against 1.03 eV for predicting no change, but among the metal oxides alone it was hardly better than predicting no change. Barriers for electrons failed the same check (1.6 eV off, no better than no change), and oxynitrides, the interface's own dipole and the other properties are unchecked.", "properties": {"barrier for holes": {"bar": "missed, with an error in a change of 0.63 eV, where 0.5 was allowed and predicting no change gives 1.03", "least_change_taken_as_resolved": "0.65 eV"}}, "failed": {"barrier for electrons": "an error in a change of 1.63 eV, against a bar of 0.50 and 1.60 for predicting no change"}}, "known_limit": "Against 12 measured cases on GaN and SiC, ten of this method's conduction edges were within about 0.8 eV, as often high as low. MgO's was about 3 eV too low, and that of an oxide of Al and Ti 1.5 eV too high. So a change in the barrier for electrons between insulators was no better than predicting none.", "caveats": ["By our own rule, a cell is partly crystallised if its cations' strongest Bragg peak is over half a perfect crystal's. Glassy ones have 0.15 to 0.4 of it, and some lie between.", "The hybrid's gaps of these glasses can miss those of real films by about 2 eV either way. Silica's is 9.9 eV against a measured 8.9 (Afanas'ev and Stesmans, 2000), and MgO's barriers on GaN are 2.3 eV for holes and 0.1 for electrons, against a measured 1.2 and 2.8 (Supardan and colleagues, 2019)."], "against_photoemission": "This very pair wasn't compared. In the check's Al₂O₃ on 4H-SiC, the insulator's conduction edge over the channel's valence edge is 0.82 eV below one group's measured value, and the barrier for holes is 0.71 eV above one group's measured value. This design may miss by another amount.", "quench_ps": 14.4, "partly_crystallised": false, "strongest_bragg_peak_of_the_cations": 0.163, "barriers_ev": {"electrons": 0.683, "holes": 3.826}, "r2scan_gap_at_one_k_point_ev": 2.188, "largest_force_left_ev_angstrom": 0.099, "structure_from_learned_potential": {"lattice_angstrom": [[9.228, 5.328, 0.0], [-9.228, 5.328, 0.0], [0.0, 0.0, 44.912]], "sites_fractional": [["Si", 0.0051, 0.5079, 0.6082], ["Si", 0.1693, 0.8383, 0.6104], ["Si", 0.9999, 0.9994, 0.6104], ["Si", 0.1677, 0.339, 0.6107], ["Si", 0.3354, 0.6727, 0.6104], ["Si", 0.332, 0.1684, 0.6104], ["Si", 0.4987, 0.5018, 0.6096], ["Si", 0.6674, 0.8309, 0.6123], ["Si", 0.5021, 0.011, 0.6113], ["Si", 0.6713, 0.3362, 0.6091], ["Si", 0.8349, 0.6721, 0.6073], ["Si", 0.835, 0.1697, 0.6094], ["C", 0.1702, 0.6728, 0.5956], ["C", 0.3334, 0.0038, 0.5963], ["C", 0.1661, 0.1703, 0.5969], ["C", 0.3335, 0.504, 0.596], ["C", 0.5041, 0.8402, 0.5984], ["C", 0.5015, 0.3344, 0.5971], ["C", 0.6655, 0.6674, 0.5956], ["C", 0.8326, 0.9992, 0.5972], ["C", 0.669, 0.1708, 0.5954], ["C", 0.8354, 0.5032, 0.5955], ["C", 0.0032, 0.8364, 0.5952], ["C", 0.0029, 0.3388, 0.5963], ["Si", 0.1675, 0.6679, 0.5538], ["Si", 0.3331, 0.0005, 0.5543], ["Si", 0.1663, 0.1672, 0.5544], ["Si", 0.333, 0.5006, 0.5541], ["Si", 0.5012, 0.8349, 0.5551], ["Si", 0.5, 0.3331, 0.5543], ["Si", 0.666, 0.6671, 0.5538], ["Si", 0.8326, 0.9991, 0.5546], ["Si", 0.6666, 0.167, 0.5538], ["Si", 0.8335, 0.5001, 0.5535], ["Si", 0.001, 0.8342, 0.5537], ["Si", 0.0009, 0.3343, 0.554], ["C", 0.1667, 0.5, 0.5402], ["C", 0.3333, 0.8333, 0.5402], ["C", 0.1667, 1.0, 0.5402], ["C", 0.3333, 0.3333, 0.5402], ["C", 0.5, 0.6667, 0.5402], ["C", 0.5, 0.1667, 0.5402], ["C", 0.6667, 0.5, 0.5402], ["C", 0.8333, 0.8333, 0.5402], ["C", 0.6667, 1.0, 0.5402], ["C", 0.8333, 0.3333, 0.5402], ["C", 0.0, 0.6667, 0.5402], ["C", 0.0, 0.1667, 0.5402], ["Si", 0.1667, 0.5, 0.498], ["Si", 0.3333, 0.8333, 0.498], ["Si", 0.1667, 1.0, 0.498], ["Si", 0.3333, 0.3333, 0.498], ["Si", 0.5, 0.6667, 0.498], ["Si", 0.5, 0.1667, 0.498], ["Si", 0.6667, 0.5, 0.498], ["Si", 0.8333, 0.8333, 0.498], ["Si", 0.6667, 1.0, 0.498], ["Si", 0.8333, 0.3333, 0.498], ["Si", 0.0, 0.6667, 0.498], ["Si", 0.0, 0.1667, 0.498], ["C", 0.1667, 0.6667, 0.484], ["C", 0.3333, 0.0, 0.484], ["C", 0.1667, 0.1667, 0.484], ["C", 0.3333, 0.5, 0.484], ["C", 0.5, 0.8333, 0.484], ["C", 0.5, 0.3333, 0.484], ["C", 0.6667, 0.6667, 0.484], ["C", 0.8333, 0.0, 0.484], ["C", 0.6667, 0.1667, 0.484], ["C", 0.8333, 0.5, 0.484], ["C", 0.0, 0.8333, 0.484], ["C", 0.0, 0.3333, 0.484], ["Si", 0.1667, 0.6667, 0.442], ["Si", 0.3333, 0.0, 0.442], ["Si", 0.1667, 0.1667, 0.442], ["Si", 0.3333, 0.5, 0.442], ["Si", 0.5, 0.8333, 0.442], ["Si", 0.5, 0.3333, 0.442], ["Si", 0.6667, 0.6667, 0.442], ["Si", 0.8333, 0.0, 0.442], ["Si", 0.6667, 0.1667, 0.442], ["Si", 0.8333, 0.5, 0.442], ["Si", 0.0, 0.8333, 0.442], ["Si", 0.0, 0.3333, 0.442], ["C", 1.0, 0.5, 0.4281], ["C", 0.1667, 0.8333, 0.4281], ["C", 0.0, 0.0, 0.4281], ["C", 0.1667, 0.3333, 0.4281], ["C", 0.3333, 0.6667, 0.4281], ["C", 0.3333, 0.1667, 0.4281], ["C", 0.5, 0.5, 0.4281], ["C", 0.6667, 0.8333, 0.4281], ["C", 0.5, 1.0, 0.4281], ["C", 0.6667, 0.3333, 0.4281], ["C", 0.8333, 0.6667, 0.4281], ["C", 0.8333, 0.1667, 0.4281], ["Si", 1.0, 0.5, 0.3859], ["Si", 0.1667, 0.8333, 0.3859], ["Si", 0.0, 0.0, 0.3859], ["Si", 0.1667, 0.3333, 0.3859], ["Si", 0.3333, 0.6667, 0.3859], ["Si", 0.3333, 0.1667, 0.3859], ["Si", 0.5, 0.5, 0.3859], ["Si", 0.6667, 0.8333, 0.3859], ["Si", 0.5, 1.0, 0.3859], ["Si", 0.6667, 0.3333, 0.3859], ["Si", 0.8333, 0.6667, 0.3859], ["Si", 0.8333, 0.1667, 0.3859], ["C", 0.1667, 0.6667, 0.3719], ["C", 0.3333, 0.0, 0.3719], ["C", 0.1667, 0.1667, 0.3719], ["C", 0.3333, 0.5, 0.3719], ["C", 0.5, 0.8333, 0.3719], ["C", 0.5, 0.3333, 0.3719], ["C", 0.6667, 0.6667, 0.3719], ["C", 0.8333, 0.0, 0.3719], ["C", 0.6667, 0.1667, 0.3719], ["C", 0.8333, 0.5, 0.3719], ["C", 0.0, 0.8333, 0.3719], ["C", 0.0, 0.3333, 0.3719], ["H", 0.1667, 0.6667, 0.3481], ["H", 0.3333, 0.0, 0.3481], ["H", 0.1667, 0.1667, 0.3481], ["H", 0.3333, 0.5, 0.3481], ["H", 0.5, 0.8333, 0.3481], ["H", 0.5, 0.3333, 0.3481], ["H", 0.6667, 0.6667, 0.3481], ["H", 0.8333, 0.0, 0.3481], ["H", 0.6667, 0.1667, 0.3481], ["H", 0.8333, 0.5, 0.3481], ["H", 0.0, 0.8333, 0.3481], ["H", 0.0, 0.3333, 0.3481], ["Si", 0.0011, 0.5099, 0.0012], ["Si", 0.1651, 0.8342, 0.9994], ["Si", 0.9956, 0.9999, 0.9995], ["Si", 0.1645, 0.3354, 0.9992], ["Si", 0.3334, 0.6687, 0.0007], ["Si", 0.3214, 0.1598, 0.9973], ["Si", 0.4978, 0.4976, 0.9999], ["Si", 0.6645, 0.8329, 0.9992], ["Si", 0.5035, 0.0058, 0.9989], ["Si", 0.6653, 0.3375, 0.999], ["Si", 0.8319, 0.6691, 0.9999], ["Si", 0.8342, 0.1741, 0.0006], ["C", 0.1682, 0.6708, 0.0146], ["C", 0.3337, 0.0023, 0.0127], ["C", 0.1639, 0.1681, 0.0133], ["C", 0.3324, 0.4997, 0.0139], ["C", 0.5003, 0.8377, 0.0138], ["C", 0.4941, 0.3289, 0.0119], ["C", 0.6635, 0.6661, 0.0142], ["C", 0.8301, 0.0028, 0.0129], ["C", 0.6676, 0.1724, 0.0138], ["C", 0.8304, 0.5013, 0.0141], ["C", 0.9991, 0.8352, 0.0141], ["C", 0.0005, 0.3387, 0.0142], ["Si", 0.1671, 0.6676, 0.0563], ["Si", 0.3334, 0.0007, 0.0553], ["Si", 0.1668, 0.167, 0.0555], ["Si", 0.3332, 0.4998, 0.0559], ["Si", 0.5001, 0.8344, 0.0557], ["Si", 0.4985, 0.332, 0.0553], ["Si", 0.6659, 0.6666, 0.0559], ["Si", 0.8325, 0.0003, 0.0556], ["Si", 0.6669, 0.1678, 0.056], ["Si", 0.8325, 0.4999, 0.056], ["Si", 0.9999, 0.8337, 0.0558], ["Si", 0.0003, 0.3342, 0.0561], ["C", 0.1667, 0.5, 0.07], ["C", 0.3333, 0.8333, 0.07], ["C", 0.1667, 1.0, 0.07], ["C", 0.3333, 0.3333, 0.07], ["C", 0.5, 0.6667, 0.07], ["C", 0.5, 0.1667, 0.07], ["C", 0.6667, 0.5, 0.07], ["C", 0.8333, 0.8333, 0.07], ["C", 0.6667, 1.0, 0.07], ["C", 0.8333, 0.3333, 0.07], ["C", 0.0, 0.6667, 0.07], ["C", 0.0, 0.1667, 0.07], ["Si", 0.1667, 0.5, 0.1121], ["Si", 0.3333, 0.8333, 0.1121], ["Si", 0.1667, 1.0, 0.1121], ["Si", 0.3333, 0.3333, 0.1121], ["Si", 0.5, 0.6667, 0.1121], ["Si", 0.5, 0.1667, 0.1121], ["Si", 0.6667, 0.5, 0.1121], ["Si", 0.8333, 0.8333, 0.1121], ["Si", 0.6667, 1.0, 0.1121], ["Si", 0.8333, 0.3333, 0.1121], ["Si", 0.0, 0.6667, 0.1121], ["Si", 0.0, 0.1667, 0.1121], ["C", 0.1667, 0.6667, 0.1262], ["C", 0.3333, 0.0, 0.1262], ["C", 0.1667, 0.1667, 0.1262], ["C", 0.3333, 0.5, 0.1262], ["C", 0.5, 0.8333, 0.1262], ["C", 0.5, 0.3333, 0.1262], ["C", 0.6667, 0.6667, 0.1262], ["C", 0.8333, 0.0, 0.1262], ["C", 0.6667, 0.1667, 0.1262], ["C", 0.8333, 0.5, 0.1262], ["C", 0.0, 0.8333, 0.1262], ["C", 0.0, 0.3333, 0.1262], ["Si", 0.1667, 0.6667, 0.1682], ["Si", 0.3333, 0.0, 0.1682], ["Si", 0.1667, 0.1667, 0.1682], ["Si", 0.3333, 0.5, 0.1682], ["Si", 0.5, 0.8333, 0.1682], ["Si", 0.5, 0.3333, 0.1682], ["Si", 0.6667, 0.6667, 0.1682], ["Si", 0.8333, 0.0, 0.1682], ["Si", 0.6667, 0.1667, 0.1682], ["Si", 0.8333, 0.5, 0.1682], ["Si", 0.0, 0.8333, 0.1682], ["Si", 0.0, 0.3333, 0.1682], ["C", 1.0, 0.5, 0.1821], ["C", 0.1667, 0.8333, 0.1821], ["C", 0.0, 0.0, 0.1821], ["C", 0.1667, 0.3333, 0.1821], ["C", 0.3333, 0.6667, 0.1821], ["C", 0.3333, 0.1667, 0.1821], ["C", 0.5, 0.5, 0.1821], ["C", 0.6667, 0.8333, 0.1821], ["C", 0.5, 1.0, 0.1821], ["C", 0.6667, 0.3333, 0.1821], ["C", 0.8333, 0.6667, 0.1821], ["C", 0.8333, 0.1667, 0.1821], ["Si", 1.0, 0.5, 0.2242], ["Si", 0.1667, 0.8333, 0.2242], ["Si", 0.0, 0.0, 0.2242], ["Si", 0.1667, 0.3333, 0.2242], ["Si", 0.3333, 0.6667, 0.2242], ["Si", 0.3333, 0.1667, 0.2242], ["Si", 0.5, 0.5, 0.2242], ["Si", 0.6667, 0.8333, 0.2242], ["Si", 0.5, 1.0, 0.2242], ["Si", 0.6667, 0.3333, 0.2242], ["Si", 0.8333, 0.6667, 0.2242], ["Si", 0.8333, 0.1667, 0.2242], ["C", 0.1667, 0.6667, 0.2383], ["C", 0.3333, 0.0, 0.2383], ["C", 0.1667, 0.1667, 0.2383], ["C", 0.3333, 0.5, 0.2383], ["C", 0.5, 0.8333, 0.2383], ["C", 0.5, 0.3333, 0.2383], ["C", 0.6667, 0.6667, 0.2383], ["C", 0.8333, 0.0, 0.2383], ["C", 0.6667, 0.1667, 0.2383], ["C", 0.8333, 0.5, 0.2383], ["C", 0.0, 0.8333, 0.2383], ["C", 0.0, 0.3333, 0.2383], ["H", 0.1667, 0.6667, 0.2621], ["H", 0.3333, 0.0, 0.2621], ["H", 0.1667, 0.1667, 0.2621], ["H", 0.3333, 0.5, 0.2621], ["H", 0.5, 0.8333, 0.2621], ["H", 0.5, 0.3333, 0.2621], ["H", 0.6667, 0.6667, 0.2621], ["H", 0.8333, 0.0, 0.2621], ["H", 0.6667, 0.1667, 0.2621], ["H", 0.8333, 0.5, 0.2621], ["H", 0.0, 0.8333, 0.2621], ["H", 0.0, 0.3333, 0.2621], ["Al", 0.846, 0.5237, 0.6603], ["Be", 0.417, 0.5719, 0.8443], ["Al", 0.7451, 0.4333, 0.8346], ["O", 0.16, 0.7089, 0.8188], ["O", 0.1486, 0.7322, 0.7016], ["O", 0.3134, 0.7695, 0.7416], ["O", 0.5749, 0.735, 0.7693], ["O", 0.7943, 0.6992, 0.77], ["O", 0.0584, 0.5586, 0.7589], ["O", 0.529, 0.0321, 0.9627], ["O", 0.6688, 0.5465, 0.9181], ["O", 0.4804, 0.4928, 0.6457], ["O", 0.9758, 0.0325, 0.7707], ["Al", 0.3724, 0.1008, 0.7816], ["Al", 0.1884, 0.5873, 0.7286], ["Al", 0.4478, 0.3374, 0.8284], ["Al", 0.6273, 0.6496, 0.8947], ["O", 0.5684, 0.605, 0.8578], ["O", 0.1599, 0.1498, 0.6899], ["O", 0.8395, 0.6277, 0.8358], ["Be", 0.3712, 0.9654, 0.8874], ["O", 0.9819, 0.2482, 0.6941], ["Al", 0.1247, 0.7415, 0.7802], ["Be", 0.7416, 0.7118, 0.8494], ["Al", 0.674, 0.1812, 0.9447], ["O", 0.8288, 0.661, 0.9648], ["O", 0.9625, 0.6839, 0.9135], ["O", 0.5447, 0.2919, 0.6986], ["Al", 0.5753, 0.3526, 0.7658], ["O", 0.2743, 0.569, 0.8627], ["O", 0.9939, 0.0022, 0.9639], ["O", 0.4533, 0.7262, 0.8224], ["O", 0.0047, 0.2712, 0.8172], ["O", 0.6956, 0.3509, 0.6472], ["Al", 0.9116, 0.1322, 0.7884], ["Al", 0.9859, 0.8347, 0.8927], ["Be", 0.9998, 0.1142, 0.6956], ["Be", 0.4052, 0.1814, 0.7176], ["O", 0.8516, 0.363, 0.8551], ["O", 0.3728, 0.8366, 0.8718], ["O", 0.7589, 0.7977, 0.8202], ["Al", 0.4955, 0.6595, 0.9505], ["O", 0.1461, 0.3357, 0.9626], ["O", 0.6508, 0.8121, 0.9631], ["O", 0.9925, 0.4291, 0.9146], ["O", 0.6695, 0.8001, 0.6488], ["Al", 0.8808, 0.4095, 0.7652], ["O", 0.3266, 0.1485, 0.8156], ["O", 0.8358, 0.9723, 0.6949], ["O", 0.3369, 0.9755, 0.9195], ["O", 0.2669, 0.9268, 0.771], ["Al", 0.1554, 0.9874, 0.6734], ["Be", 0.8389, 0.1781, 0.6772], ["O", 0.176, 0.839, 0.6475], ["O", 0.8526, 0.2282, 0.7629], ["O", 0.3252, 0.6767, 0.6465], ["O", 0.0117, 0.2405, 0.8794], ["O", 0.5854, 0.4218, 0.8017], ["O", 0.5765, 0.3464, 0.8554], ["O", 0.6864, 0.122, 0.6916], ["O", 0.2869, 0.1364, 0.9597], ["O", 0.5271, 0.766, 0.7017], ["Be", 0.9118, 0.3458, 0.8253], ["O", 0.8364, 0.6685, 0.6439], ["O", 0.562, 0.1684, 0.7797], ["O", 0.7154, 0.1899, 0.9073], ["O", 0.8046, 0.7847, 0.8817], ["O", 0.0076, 0.5323, 0.6458], ["Be", 0.9936, 0.7175, 0.7083], ["Be", 0.8226, 0.6293, 0.9331], ["Be", 0.0586, 0.1233, 0.8864], ["Be", 0.0998, 0.3752, 0.6774], ["O", 0.3843, 0.0929, 0.8691], ["O", 0.3247, 0.4019, 0.8331], ["Al", 0.6641, 0.091, 0.7683], ["Be", 0.5004, 0.2438, 0.8832], ["Be", 0.1182, 0.0484, 0.944], ["O", 0.0922, 0.8642, 0.8582], ["O", 0.347, 0.664, 0.9648], ["O", 0.1677, 0.8325, 0.9638], ["Al", 0.3014, 0.3073, 0.6688], ["O", 0.0086, 0.5165, 0.9646], ["O", 0.1383, 0.1395, 0.8559], ["O", 0.1621, 0.5219, 0.6914], ["O", 0.9972, 0.9757, 0.6463], ["O", 0.2115, 0.6922, 0.9193], ["O", 0.0479, 0.7964, 0.7428], ["Al", 0.4685, 0.7523, 0.7411], ["O", 0.3296, 0.5522, 0.7414], ["O", 0.6561, 0.3326, 0.961], ["Al", 0.9597, 0.8649, 0.7661], ["Be", 0.2531, 0.834, 0.9374], ["O", 0.5988, 0.9584, 0.7408], ["Al", 0.5268, 0.6263, 0.6765], ["Al", 0.8336, 0.8191, 0.6723], ["O", 0.4832, 0.67, 0.911], ["Al", 0.0093, 0.3644, 0.9498], ["O", 0.9927, 0.8422, 0.6906], ["Al", 0.1798, 0.6707, 0.6672], ["Al", 0.3327, 0.6823, 0.8958], ["Al", 0.6237, 0.8218, 0.8046], ["Al", 0.3058, 0.7244, 0.8399], ["O", 0.3207, 0.1706, 0.6474], ["Be", 0.639, 0.6403, 0.7617], ["O", 0.3087, 0.0258, 0.7045], ["O", 0.8448, 0.4087, 0.8035], ["O", 0.4968, 0.4956, 0.9623], ["Al", 0.5867, 0.1884, 0.6723], ["O", 0.8632, 0.5477, 0.6982], ["O", 0.0123, 0.8061, 0.7997], ["Be", 0.0287, 0.747, 0.8323], ["O", 0.5035, 0.0484, 0.6463], ["Be", 0.8303, 0.7141, 0.8054], ["Be", 0.4037, 0.4751, 0.7288], ["Be", 0.5699, 0.4076, 0.9381], ["Al", 0.137, 0.3003, 0.8464], ["Al", 0.2284, 0.0459, 0.8487], ["O", 0.8399, 0.2073, 0.9629], ["O", 0.6889, 0.6415, 0.692], ["Be", 0.0439, 0.5962, 0.9247], ["Al", 0.2391, 0.8782, 0.7294], ["O", 0.5562, 0.4971, 0.7425], ["O", 0.0712, 0.0169, 0.9087], ["Al", 0.8796, 0.2963, 0.8892], ["O", 0.738, 0.413, 0.746], ["O", 0.4792, 0.2681, 0.9164], ["O", 0.396, 0.22, 0.7511], ["O", 0.8403, 0.1817, 0.6444], ["O", 0.7172, 0.0139, 0.7978], ["Be", 0.3766, 0.1247, 0.933], ["Al", 0.6651, 0.9546, 0.7047], ["O", 0.1744, 0.3454, 0.648], ["O", 0.3897, 0.4487, 0.6952], ["Al", 0.6827, 0.4879, 0.7133]]}, "structure_after_r2scan": {"lattice_angstrom": [[9.228, 5.328, 0.0], [-9.228, 5.328, 0.0], [0.0, 0.0, 44.912]], "sites_fractional": [["Si", 0.0045, 0.5037, 0.6084], ["Si", 0.1689, 0.8347, 0.6106], ["Si", 0.999, 0.9943, 0.611], ["Si", 0.1676, 0.3336, 0.6108], ["Si", 0.3346, 0.6684, 0.6106], ["Si", 0.3323, 0.1643, 0.6106], ["Si", 0.4984, 0.4988, 0.6098], ["Si", 0.6684, 0.8273, 0.6128], ["Si", 0.5012, 0.0053, 0.6113], ["Si", 0.6694, 0.3315, 0.6094], ["Si", 0.8343, 0.6674, 0.6077], ["Si", 0.8346, 0.1668, 0.61], ["C", 0.1693, 0.6692, 0.5958], ["C", 0.3334, 0.0002, 0.5963], ["C", 0.1657, 0.1656, 0.5972], ["C", 0.3327, 0.5001, 0.5963], ["C", 0.5038, 0.8357, 0.5986], ["C", 0.5011, 0.3316, 0.5972], ["C", 0.6658, 0.6642, 0.5957], ["C", 0.8331, 0.9972, 0.5976], ["C", 0.6685, 0.167, 0.5957], ["C", 0.8345, 0.4991, 0.5958], ["C", 0.0021, 0.8323, 0.5954], ["C", 0.0027, 0.3351, 0.5966], ["Si", 0.1673, 0.6674, 0.5539], ["Si", 0.333, 0.9999, 0.5543], ["Si", 0.1661, 0.1662, 0.5546], ["Si", 0.3328, 0.5, 0.5543], ["Si", 0.5013, 0.8341, 0.5552], ["Si", 0.5, 0.3326, 0.5544], ["Si", 0.6661, 0.6666, 0.554], ["Si", 0.8327, 0.9988, 0.5549], ["Si", 0.6666, 0.1664, 0.554], ["Si", 0.8333, 0.4995, 0.5536], ["Si", 0.0008, 0.8335, 0.5538], ["Si", 0.001, 0.3338, 0.5542], ["C", 0.1667, 0.5, 0.5402], ["C", 0.3333, 0.8333, 0.5402], ["C", 0.1667, 1.0, 0.5402], ["C", 0.3333, 0.3333, 0.5402], ["C", 0.5, 0.6667, 0.5402], ["C", 0.5, 0.1667, 0.5402], ["C", 0.6667, 0.5, 0.5402], ["C", 0.8333, 0.8333, 0.5402], ["C", 0.6667, 1.0, 0.5402], ["C", 0.8333, 0.3333, 0.5402], ["C", 0.0, 0.6667, 0.5402], ["C", 0.0, 0.1667, 0.5402], ["Si", 0.1667, 0.5, 0.498], ["Si", 0.3333, 0.8333, 0.498], ["Si", 0.1667, 1.0, 0.498], ["Si", 0.3333, 0.3333, 0.498], ["Si", 0.5, 0.6667, 0.498], ["Si", 0.5, 0.1667, 0.498], ["Si", 0.6667, 0.5, 0.498], ["Si", 0.8333, 0.8333, 0.498], ["Si", 0.6667, 1.0, 0.498], ["Si", 0.8333, 0.3333, 0.498], ["Si", 0.0, 0.6667, 0.498], ["Si", 0.0, 0.1667, 0.498], ["C", 0.1667, 0.6667, 0.484], ["C", 0.3333, 0.0, 0.484], ["C", 0.1667, 0.1667, 0.484], ["C", 0.3333, 0.5, 0.484], ["C", 0.5, 0.8333, 0.484], ["C", 0.5, 0.3333, 0.484], ["C", 0.6667, 0.6667, 0.484], ["C", 0.8333, 0.0, 0.484], ["C", 0.6667, 0.1667, 0.484], ["C", 0.8333, 0.5, 0.484], ["C", 0.0, 0.8333, 0.484], ["C", 0.0, 0.3333, 0.484], ["Si", 0.1667, 0.6667, 0.442], ["Si", 0.3333, 0.0, 0.442], ["Si", 0.1667, 0.1667, 0.442], ["Si", 0.3333, 0.5, 0.442], ["Si", 0.5, 0.8333, 0.442], ["Si", 0.5, 0.3333, 0.442], ["Si", 0.6667, 0.6667, 0.442], ["Si", 0.8333, 0.0, 0.442], ["Si", 0.6667, 0.1667, 0.442], ["Si", 0.8333, 0.5, 0.442], ["Si", 0.0, 0.8333, 0.442], ["Si", 0.0, 0.3333, 0.442], ["C", 1.0, 0.5, 0.4281], ["C", 0.1667, 0.8333, 0.4281], ["C", 0.0, 0.0, 0.4281], ["C", 0.1667, 0.3333, 0.4281], ["C", 0.3333, 0.6667, 0.4281], ["C", 0.3333, 0.1667, 0.4281], ["C", 0.5, 0.5, 0.4281], ["C", 0.6667, 0.8333, 0.4281], ["C", 0.5, 1.0, 0.4281], ["C", 0.6667, 0.3333, 0.4281], ["C", 0.8333, 0.6667, 0.4281], ["C", 0.8333, 0.1667, 0.4281], ["Si", 1.0, 0.5, 0.3859], ["Si", 0.1667, 0.8333, 0.3859], ["Si", 0.0, 0.0, 0.3859], ["Si", 0.1667, 0.3333, 0.3859], ["Si", 0.3333, 0.6667, 0.3859], ["Si", 0.3333, 0.1667, 0.3859], ["Si", 0.5, 0.5, 0.3859], ["Si", 0.6667, 0.8333, 0.3859], ["Si", 0.5, 1.0, 0.3859], ["Si", 0.6667, 0.3333, 0.3859], ["Si", 0.8333, 0.6667, 0.3859], ["Si", 0.8333, 0.1667, 0.3859], ["C", 0.1667, 0.6667, 0.3719], ["C", 0.3333, 0.0, 0.3719], ["C", 0.1667, 0.1667, 0.3719], ["C", 0.3333, 0.5, 0.3719], ["C", 0.5, 0.8333, 0.3719], ["C", 0.5, 0.3333, 0.3719], ["C", 0.6667, 0.6667, 0.3719], ["C", 0.8333, 0.0, 0.3719], ["C", 0.6667, 0.1667, 0.3719], ["C", 0.8333, 0.5, 0.3719], ["C", 0.0, 0.8333, 0.3719], ["C", 0.0, 0.3333, 0.3719], ["H", 0.1667, 0.6667, 0.3481], ["H", 0.3333, 0.0, 0.3481], ["H", 0.1667, 0.1667, 0.3481], ["H", 0.3333, 0.5, 0.3481], ["H", 0.5, 0.8333, 0.3481], ["H", 0.5, 0.3333, 0.3481], ["H", 0.6667, 0.6667, 0.3481], ["H", 0.8333, 0.0, 0.3481], ["H", 0.6667, 0.1667, 0.3481], ["H", 0.8333, 0.5, 0.3481], ["H", 0.0, 0.8333, 0.3481], ["H", 0.0, 0.3333, 0.3481], ["Si", 0.9995, 0.504, 0.001], ["Si", 0.1633, 0.828, 0.9995], ["Si", 0.9984, 0.9986, 0.9992], ["Si", 0.165, 0.3332, 0.9995], ["Si", 0.3323, 0.6711, 0.0014], ["Si", 0.3231, 0.1549, 0.9971], ["Si", 0.4967, 0.4999, 0.9999], ["Si", 0.6646, 0.8321, 0.9995], ["Si", 0.5007, 0.0049, 0.0004], ["Si", 0.6681, 0.3357, 0.9993], ["Si", 0.8309, 0.6672, 0.9996], ["Si", 0.8306, 0.1673, 0.0011], ["C", 0.1654, 0.6659, 0.015], ["C", 0.3308, 0.9976, 0.0135], ["C", 0.1663, 0.1668, 0.013], ["C", 0.3308, 0.5008, 0.0139], ["C", 0.5007, 0.8378, 0.0142], ["C", 0.4952, 0.3285, 0.0109], ["C", 0.6644, 0.6659, 0.0143], ["C", 0.8316, 0.0001, 0.0129], ["C", 0.6666, 0.1696, 0.0144], ["C", 0.8315, 0.5006, 0.014], ["C", 0.9988, 0.8328, 0.0137], ["C", 0.9982, 0.3337, 0.0141], ["Si", 0.1664, 0.6665, 0.0564], ["Si", 0.3326, 0.9995, 0.0556], ["Si", 0.1673, 0.1667, 0.0554], ["Si", 0.3326, 0.5001, 0.0559], ["Si", 0.5003, 0.8344, 0.056], ["Si", 0.4986, 0.3318, 0.0549], ["Si", 0.6663, 0.6667, 0.0558], ["Si", 0.8329, 0.9996, 0.0556], ["Si", 0.6668, 0.1674, 0.0562], ["Si", 0.8328, 0.4999, 0.0559], ["Si", 0.9999, 0.8331, 0.0556], ["Si", 0.9998, 0.3333, 0.0561], ["C", 0.1667, 0.5, 0.07], ["C", 0.3333, 0.8333, 0.07], ["C", 0.1667, 1.0, 0.07], ["C", 0.3333, 0.3333, 0.07], ["C", 0.5, 0.6667, 0.07], ["C", 0.5, 0.1667, 0.07], ["C", 0.6667, 0.5, 0.07], ["C", 0.8333, 0.8333, 0.07], ["C", 0.6667, 1.0, 0.07], ["C", 0.8333, 0.3333, 0.07], ["C", 0.0, 0.6667, 0.07], ["C", 0.0, 0.1667, 0.07], ["Si", 0.1667, 0.5, 0.1121], ["Si", 0.3333, 0.8333, 0.1121], ["Si", 0.1667, 1.0, 0.1121], ["Si", 0.3333, 0.3333, 0.1121], ["Si", 0.5, 0.6667, 0.1121], ["Si", 0.5, 0.1667, 0.1121], ["Si", 0.6667, 0.5, 0.1121], ["Si", 0.8333, 0.8333, 0.1121], ["Si", 0.6667, 1.0, 0.1121], ["Si", 0.8333, 0.3333, 0.1121], ["Si", 0.0, 0.6667, 0.1121], ["Si", 0.0, 0.1667, 0.1121], ["C", 0.1667, 0.6667, 0.1262], ["C", 0.3333, 0.0, 0.1262], ["C", 0.1667, 0.1667, 0.1262], ["C", 0.3333, 0.5, 0.1262], ["C", 0.5, 0.8333, 0.1262], ["C", 0.5, 0.3333, 0.1262], ["C", 0.6667, 0.6667, 0.1262], ["C", 0.8333, 0.0, 0.1262], ["C", 0.6667, 0.1667, 0.1262], ["C", 0.8333, 0.5, 0.1262], ["C", 0.0, 0.8333, 0.1262], ["C", 0.0, 0.3333, 0.1262], ["Si", 0.1667, 0.6667, 0.1682], ["Si", 0.3333, 0.0, 0.1682], ["Si", 0.1667, 0.1667, 0.1682], ["Si", 0.3333, 0.5, 0.1682], ["Si", 0.5, 0.8333, 0.1682], ["Si", 0.5, 0.3333, 0.1682], ["Si", 0.6667, 0.6667, 0.1682], ["Si", 0.8333, 0.0, 0.1682], ["Si", 0.6667, 0.1667, 0.1682], ["Si", 0.8333, 0.5, 0.1682], ["Si", 0.0, 0.8333, 0.1682], ["Si", 0.0, 0.3333, 0.1682], ["C", 1.0, 0.5, 0.1821], ["C", 0.1667, 0.8333, 0.1821], ["C", 0.0, 0.0, 0.1821], ["C", 0.1667, 0.3333, 0.1821], ["C", 0.3333, 0.6667, 0.1821], ["C", 0.3333, 0.1667, 0.1821], ["C", 0.5, 0.5, 0.1821], ["C", 0.6667, 0.8333, 0.1821], ["C", 0.5, 1.0, 0.1821], ["C", 0.6667, 0.3333, 0.1821], ["C", 0.8333, 0.6667, 0.1821], ["C", 0.8333, 0.1667, 0.1821], ["Si", 1.0, 0.5, 0.2242], ["Si", 0.1667, 0.8333, 0.2242], ["Si", 0.0, 0.0, 0.2242], ["Si", 0.1667, 0.3333, 0.2242], ["Si", 0.3333, 0.6667, 0.2242], ["Si", 0.3333, 0.1667, 0.2242], ["Si", 0.5, 0.5, 0.2242], ["Si", 0.6667, 0.8333, 0.2242], ["Si", 0.5, 1.0, 0.2242], ["Si", 0.6667, 0.3333, 0.2242], ["Si", 0.8333, 0.6667, 0.2242], ["Si", 0.8333, 0.1667, 0.2242], ["C", 0.1667, 0.6667, 0.2383], ["C", 0.3333, 0.0, 0.2383], ["C", 0.1667, 0.1667, 0.2383], ["C", 0.3333, 0.5, 0.2383], ["C", 0.5, 0.8333, 0.2383], ["C", 0.5, 0.3333, 0.2383], ["C", 0.6667, 0.6667, 0.2383], ["C", 0.8333, 0.0, 0.2383], ["C", 0.6667, 0.1667, 0.2383], ["C", 0.8333, 0.5, 0.2383], ["C", 0.0, 0.8333, 0.2383], ["C", 0.0, 0.3333, 0.2383], ["H", 0.1667, 0.6667, 0.2621], ["H", 0.3333, 0.0, 0.2621], ["H", 0.1667, 0.1667, 0.2621], ["H", 0.3333, 0.5, 0.2621], ["H", 0.5, 0.8333, 0.2621], ["H", 0.5, 0.3333, 0.2621], ["H", 0.6667, 0.6667, 0.2621], ["H", 0.8333, 0.0, 0.2621], ["H", 0.6667, 0.1667, 0.2621], ["H", 0.8333, 0.5, 0.2621], ["H", 0.0, 0.8333, 0.2621], ["H", 0.0, 0.3333, 0.2621], ["Al", 0.8427, 0.5136, 0.6607], ["Be", 0.4277, 0.5323, 0.8421], ["Al", 0.7464, 0.3946, 0.8349], ["O", 0.1544, 0.6675, 0.8188], ["O", 0.1454, 0.7175, 0.7005], ["O", 0.3137, 0.7413, 0.7395], ["O", 0.5738, 0.7069, 0.7698], ["O", 0.7919, 0.6682, 0.7711], ["O", 0.0609, 0.5293, 0.759], ["O", 0.5159, 0.0393, 0.9638], ["O", 0.66, 0.5026, 0.919], ["O", 0.4806, 0.4884, 0.6458], ["O", 0.98, 0.0015, 0.7734], ["Al", 0.3754, 0.0643, 0.7829], ["Al", 0.191, 0.5571, 0.7293], ["Al", 0.4534, 0.2953, 0.8304], ["Al", 0.619, 0.6103, 0.8965], ["O", 0.5667, 0.561, 0.8594], ["O", 0.1549, 0.1292, 0.6907], ["O", 0.8394, 0.5907, 0.8371], ["Be", 0.3631, 0.9052, 0.8895], ["O", 0.9792, 0.2305, 0.6947], ["Al", 0.1213, 0.7073, 0.7807], ["Be", 0.7393, 0.67, 0.8511], ["Al", 0.6678, 0.1666, 0.9415], ["O", 0.824, 0.6584, 0.9643], ["O", 0.953, 0.6473, 0.9144], ["O", 0.5476, 0.2689, 0.7004], ["Al", 0.58, 0.3201, 0.7675], ["O", 0.2543, 0.5056, 0.8617], ["O", 0.0052, 0.9999, 0.9637], ["O", 0.4521, 0.6811, 0.8235], ["O", 0.0141, 0.2413, 0.8191], ["O", 0.6924, 0.3418, 0.6478], ["Al", 0.9176, 0.1034, 0.7905], ["Al", 0.9819, 0.8, 0.8937], ["Be", 0.996, 0.0954, 0.6963], ["Be", 0.4081, 0.1563, 0.7193], ["O", 0.8554, 0.3264, 0.8552], ["O", 0.3522, 0.775, 0.8714], ["O", 0.7535, 0.7563, 0.822], ["Al", 0.4912, 0.6662, 0.9506], ["O", 0.1464, 0.3314, 0.9632], ["O", 0.6464, 0.8176, 0.9634], ["O", 0.9662, 0.3876, 0.9155], ["O", 0.6757, 0.797, 0.6491], ["Al", 0.8844, 0.378, 0.7657], ["O", 0.3333, 0.107, 0.8179], ["O", 0.8342, 0.9542, 0.6959], ["O", 0.3456, 0.9107, 0.9223], ["O", 0.2673, 0.8906, 0.7719], ["Al", 0.1507, 0.9665, 0.674], ["Be", 0.8361, 0.1612, 0.6779], ["O", 0.1741, 0.8341, 0.6476], ["O", 0.8577, 0.197, 0.7645], ["O", 0.3222, 0.6685, 0.6466], ["O", 0.0197, 0.2089, 0.881], ["O", 0.5954, 0.3831, 0.8043], ["O", 0.5797, 0.297, 0.8574], ["O", 0.6829, 0.0999, 0.6921], ["O", 0.2959, 0.1111, 0.9596], ["O", 0.5264, 0.7409, 0.702], ["Be", 0.9222, 0.3176, 0.8259], ["O", 0.835, 0.6599, 0.6445], ["O", 0.5656, 0.1337, 0.7809], ["O", 0.7138, 0.14, 0.9056], ["O", 0.7978, 0.7446, 0.8836], ["O", 0.0058, 0.525, 0.6461], ["Be", 0.9918, 0.6989, 0.7084], ["Be", 0.8156, 0.5987, 0.9345], ["Be", 0.0736, 0.0979, 0.8883], ["Be", 0.093, 0.3576, 0.677], ["O", 0.3855, 0.0388, 0.872], ["O", 0.3372, 0.3685, 0.8313], ["Al", 0.6699, 0.0596, 0.7695], ["Be", 0.5172, 0.1829, 0.8843], ["Be", 0.1275, 0.0185, 0.9447], ["O", 0.0872, 0.8314, 0.8589], ["O", 0.3476, 0.69, 0.9645], ["O", 0.1681, 0.8123, 0.9639], ["Al", 0.2917, 0.2851, 0.6697], ["O", 0.0025, 0.499, 0.9644], ["O", 0.1725, 0.1307, 0.8603], ["O", 0.1616, 0.5035, 0.6917], ["O", 0.9948, 0.9647, 0.6469], ["O", 0.1949, 0.6323, 0.9196], ["O", 0.0463, 0.7678, 0.7436], ["Al", 0.4699, 0.7267, 0.7412], ["O", 0.331, 0.5235, 0.7423], ["O", 0.6737, 0.3296, 0.9616], ["Al", 0.9591, 0.8336, 0.7675], ["Be", 0.2599, 0.7704, 0.9427], ["O", 0.6003, 0.9309, 0.7413], ["Al", 0.5258, 0.6009, 0.6781], ["Al", 0.8335, 0.8063, 0.6718], ["O", 0.476, 0.6402, 0.9109], ["Al", 0.9987, 0.3414, 0.9509], ["O", 0.9875, 0.8246, 0.6916], ["Al", 0.1768, 0.6536, 0.6674], ["Al", 0.3122, 0.6238, 0.895], ["Al", 0.6246, 0.7877, 0.8057], ["Al", 0.2952, 0.6698, 0.839], ["O", 0.3218, 0.1624, 0.6476], ["Be", 0.6384, 0.6125, 0.762], ["O", 0.3047, 0.0044, 0.706], ["O", 0.8549, 0.3803, 0.804], ["O", 0.4856, 0.5092, 0.9638], ["Al", 0.5899, 0.1741, 0.6723], ["O", 0.8631, 0.5279, 0.6989], ["O", 0.0088, 0.7685, 0.8005], ["Be", 0.0262, 0.7116, 0.8331], ["O", 0.5024, 0.0368, 0.6465], ["Be", 0.8276, 0.6768, 0.8065], ["Be", 0.4045, 0.4451, 0.73], ["Be", 0.5901, 0.3559, 0.9349], ["Al", 0.1551, 0.2853, 0.8487], ["Al", 0.2349, 0.0119, 0.8517], ["O", 0.8289, 0.1886, 0.9634], ["O", 0.6873, 0.6174, 0.6931], ["Be", 0.0289, 0.5574, 0.9244], ["Al", 0.2371, 0.8509, 0.7295], ["O", 0.5562, 0.4666, 0.744], ["O", 0.0751, 0.9809, 0.9094], ["Al", 0.8792, 0.253, 0.8888], ["O", 0.7412, 0.3838, 0.7471], ["O", 0.5149, 0.2034, 0.9195], ["O", 0.4002, 0.1893, 0.7533], ["O", 0.8402, 0.1808, 0.6452], ["O", 0.7204, 0.9806, 0.7992], ["Be", 0.3966, 0.0544, 0.9409], ["Al", 0.6612, 0.9311, 0.7044], ["O", 0.1718, 0.3314, 0.6485], ["O", 0.3902, 0.4217, 0.6962], ["Al", 0.6834, 0.4623, 0.7145]]}, "definitions": "The barrier for holes is the channel's valence edge less the insulator's, and that for electrons is the insulator's conduction edge less the channel's. By our own rule, the glass's valence edge passes over one filled level for every 20 anions, which in oxides usually puts it 0.2 to 0.7 eV under the highest, and with nitrogen can put it further. Its conduction edge passes over up to as many empty levels that are spread over fewer than ten atoms.", "run_times": ["r²SCAN and HSE06 on the channel's crystal (8 atoms): 8 s on 16 vCPUs (Intel Xeon).", "melt, quench and vibrations of the glass with PET-MAD, 6 runs (131 atoms): 3,506 to 3,653 s each on 4 vCPUs (AMD EPYC).", "r²SCAN relaxation of the glass in the DFT code, 6 runs (131 atoms): 141 to 347 s each on 16 vCPUs (AMD EPYC, Intel Xeon).", "levels of the glass in the DFT code, once with HSE06 and twice with dielectric-dependent PBE0, 6 runs (131 atoms): 194 to 247 s each on 16 vCPUs (AMD EPYC, Intel Xeon).", "melt and quench of the insulator on the channel with PET-MAD, 10 runs (302 atoms): 880 to 2,530 s each on 16 vCPUs (AMD EPYC, Intel Xeon).", "r²SCAN relaxation of the stack in the DFT code, 10 runs (398 atoms): 113 to 286 s each on 16 vCPUs (AMD EPYC, Intel Xeon)."]}